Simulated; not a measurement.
{"formula": "CuInS2", "space_group": "I-42d", "property": "point defect", "of": {"defect": "Sn on In's site"}, "method": {"name": "DD-RSH-CAM supercell at one k-point, with the atoms held where r²SCAN left them after a search in PBEsol, and corrected for its size", "program": "VASP 6.6.1, with our DFT code for the band gap and the permittivities, and pydefect 0.10.1 for the correction", "known_error": "Seventeen donors' levels were 0.19 eV from measured ones on average, but the six deeper than 0.1 eV were 0.4 off and the worst 1.7."}, "notes": ["Those differ slightly, which adds to the error of any difference between the runs, and can by itself fail a check.", "Charges from +1 to −1 were calculated, in a supercell of 48 atoms whose images lie 10.4 Å apart. There, at one mean-value k-point, away from Γ, VASP relaxed eight defect structures with PBEsol, and then, with r²SCAN, the best at each charge that the defect held. A relaxation stops, often at its first step in the second functional, once it is predicted to gain under 4 meV more in the first or 8 meV in the second, and that gain is counted. One that runs out of steps may have up to 50 meV left. The size correction (after Kumagai and Oba) uses a static permittivity of 11.0 to 11.5 by axis, from our DFT code's perturbation theory with r²SCAN. That functional gives this crystal a direct gap of only 0.36 eV, so the permittivity is a rough one, from a coarse k-mesh that avoids the points of high symmetry.", "Only the nearest neighbours are listed, so longer bonds may be left out.", "The remaining notes are on the crystal's structure and ground state.", "r²SCAN puts Cu's and Ag's filled d levels too high, so such a compound's gap is typically 0.6 to 1.1 eV too narrow, and can close."], "caution": "Some of these results are doubtful; see the notes after them.", "structure": {"cell": {"a": 5.522, "c": 11.131}, "sites": [["Cu", "4a", 0, 0, 0], ["In", "4b", 0, 0, 0.5], ["S", "8d", 0.2217, 0.25, 0.125]], "relaxed_in": "r²SCAN", "starting_structure": "a measured one from the Crystallography Open Database"}, "values": {"host_band_gap_eV": 1.63, "stable_charges": [1, 0], "further_charges_may_be_stable": true, "transition_levels": [{"charges": "+1/0", "above_valence_band_eV": null, "below_conduction_band_eV": null}]}, "ground_state": {"method": "r²SCAN", "program": "our DFT code", "energy_above_hull_meV_per_atom": 0, "magnetic_order": "none"}, "notes_on_the_results": {"notes": ["VASP then ran DD-RSH-CAM on three of the defect's structures and on the perfect cell, with the atoms held. Those are the states that were stable in r²SCAN or might become so, and the hybrid hasn't tested any other charge. The valence-band top is the perfect cell's highest level, moved by r²SCAN's step from its k-point to the true top, and the gap of 1.6 eV is DD-RSH-CAM's by our DFT code. DD-RSH-CAM's share of exact exchange falls from 100% at short range to 11% at long range, which is the inverse of the crystal's electronic permittivity, and is half way between at 0.4 Å. In our tests DD-RSH-CAM gives Cu₂O its measured gap, but makes those of CuCl, CuBr and CuI 0.5 to 0.8 eV too wide.", "As the Fermi level rises through the gap, the defect's charge goes from +1 to 0. (+1/0) isn't settled: at a charge of 0, the search for a trapped electron found only one that has at most a quarter of its orbital on any one atom, and whose depth this method can't give. It isn't known whether the defect can turn negative.", "Counting from the valence-band top, the study from r²SCAN's energies, in HSE06's gap of 1.2 eV, has (+1/0) at 1.14 eV. That puts (+1/0) 0.05 eV below HSE06's conduction-band bottom.", "At a charge of +1, it has 4 S at 2.47 Å, where In had 4 S at 2.49 Å.", "These further numbers aren't settled. By DD-RSH-CAM's own states, at +1, 0 and −1, (+1/0) lies 0.04 eV inside the conduction band."]}, "run_times": {"this_property": ["Our DFT code, r²SCAN DFPT permittivity and Born charges with their ground state (8 atoms, 245 k-points, further k-points of its own for the field's response): 40 s on 16 vCPUs (AMD EPYC).", "Our DFT code, RPA@r²SCAN dielectric matrix at one q-point with its ground state (8 atoms, 4 k-points, 708 empty bands, 150 eV screening cutoff): 10 s on 16 vCPUs (AMD EPYC).", "Our DFT code, DD-RSH-CAM single point (8 atoms, 5×5×5 k-mesh): 59 s on 16 vCPUs (AMD EPYC).", "Our DFT code, r²SCAN single point (8 atoms, 75 k-points): 6 s on 4 vCPUs (AMD EPYC).", "Our DFT code, HSE06 single point (8 atoms, 5×5×5 k-mesh): 32 s on 16 vCPUs (AMD EPYC).", "Our DFT code, r²SCAN single point with band energies (8 atoms, 147 k-points, bands at 4 k-points): 9 s on 4 vCPUs (AMD EPYC).", "Our DFT code, r²SCAN DFPT permittivity and Born charges with their ground state (8 atoms, 75 k-points): 8.7 min on 4 vCPUs (AMD EPYC).", "Our DFT code, r²SCAN DFPT Γ-point phonons with their ground state (8 atoms, 75 k-points): 4.8 min on 16 vCPUs (AMD EPYC).", "pydefect, finite-size charge corrections, 13 runs: 2 to 4 s each on 4 vCPUs, summing to 29 s.", "Its runs, timed or not, include those on the perfect crystal, and the semilocal search for the defect's structures."]}}